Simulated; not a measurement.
{"formula": "La5RuTe2", "space_group": "Pbam", "property": "surface energy and work function", "of": {"face": "(1 1 0)", "terminations": ["Te, with 2 La at 0.61 Å beneath it as cut", "La, with La at 0.37 Å and Te at 0.56 Å beneath it as cut"]}, "method": {"name": "r²SCAN+rVV10 on a slab", "program": "dft", "known_error": "In our r²SCAN tests, work functions were 0.2 eV too low on average and up to 0.7 (37 faces of 16 crystals), and five elements' mean surface energies within 21% of measurement; compounds' are untested."}, "notes": ["The surface stress is rough: in our test on one face of a metal, it went from 0.8 to 1.9 N/m with the mesh and the thickness.", "The cut breaks 15.6 La–Te (3.32 to 3.54 Å) and 11.3 La–La (3.47 to 4.04 Å) bonds per nm², for the two new faces together.", "The slab's two sides differ, so its energy and stress are their means, and any pair of numbers is in the order of the terminations.", "The slab is bare and stoichiometric. A learned potential (PET-OMat) chose its cut and starting positions, from which r²SCAN+rVV10 relaxed it, with its middle held. A reconstruction may have been missed, and no other thickness was tried.", "The values leave out spin–orbit coupling."], "structure": {"cell": {"a": 8.271, "b": 12.759, "c": 4.646}, "sites": [["La", "2a", 0, 0, 0], ["La", "4g", 0.1214, 0.307, 0], ["La", "4h", 0.2014, 0.559, 0.5], ["Ru", "2c", 0, 0.5, 0], ["Te", "4h", 0.0895, 0.8232, 0.5]], "relaxed_in": "r²SCAN+rVV10", "starting_structure": "a guess, made by putting other elements into another crystal's structure, and relaxing or resizing it with learned potentials", "slab": {"atoms": 32, "thickness_A": 13.9, "surface_cell": {"a": 4.65, "b": 15.21, "gamma": 90.0}}}, "values": {"mean_surface_energy_J_per_m2": 0.85, "work_function_eV": [2.94, 2.72], "mean_tensile_surface_stress_averaged_over_directions_N_per_m": 0.7, "outer_atoms_move_out_from_slab_middle_A": [{"Te": -0.09}, {"La": -0.01}]}, "ground_state": {"method": "r²SCAN+rVV10", "program": "dft", "energy_above_hull_meV_per_atom": 0, "magnetic_order": "none"}, "notes_on_the_results": {"notes": ["Another cut of this face gives 0.88 J/m², as the mean of its two sides."]}, "run_times": {"this_property": ["The learned potential PET-OMat, first guess at the structure, which DFT may not use (16 atoms): 7 s on 4 vCPUs (AMD EPYC).", "The learned potential PET-OMat, screening and relaxations of candidate slabs, 3 runs (at most 112 atoms): from 36 s (1 face) to 6.7 min (14 faces) on 16 vCPUs (AMD EPYC), summing to 8.6 min.", "r²SCAN+rVV10 relaxation in a fixed cell, 4 runs (cell with vacuum): from 69 s (32 atoms, 24 k-points, 7 steps) to 8.4 min (64 atoms, 16 k-points, 7 steps) on 16 vCPUs, summing to 13 min.", "r²SCAN+rVV10 single point, 8 runs: from 43 s (16 atoms, 480 k-points) to 11 min (64 atoms, 24 k-points, cell with vacuum) on 16 vCPUs, summing to 22 min.", "Together these used 12 vCPU-hours.", "These runs were for 4 cuts of its faces together."]}}